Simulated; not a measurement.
{"formula": "MgZn4Co6O16", "space_group": "Cm", "property": "band gap", "method": {"name": "HSE06, without phonons or spin–orbit coupling", "program": "dft", "known_error": "In our tests on 44 magnetic insulators of 3d metals, HSE06 missed the measured gap, mostly an edge of absorption, by 0.7 eV on average, and was usually too wide."}, "notes": ["The least direct gap is taken within one spin.", "HSE06's band edges were sought on its k-mesh, at points where the ground state's bands lie at or near their edges, and where its own levels pointed to a narrower gap. So a place that symmetry doesn't fix is usually taken from those bands, and is only rough.", "HSE06 can hold up moments and open a false gap in a compound that is really a metal, as many with one d electron or a mixed valence are.", "Coordinates of k are in the reciprocal axes of the conventional cell.", "The remaining notes are on the crystal's structure and ground state.", "r²SCAN+U can choose the wrong magnetic order, or give one to a crystal that really has none.", "With a U, an order of the d orbitals can distort a crystal far more than it really does."], "caution": "The crystal's structure or ground state is in some doubt; see the notes after the results.", "values": {"band_gap_eV": 0.83, "gap_type": "between opposite spins", "valence_top_at": "zone-boundary point k = (1, 0, 0)", "conduction_bottom_at": "near k = (0, 0.66, 0)", "least_direct_gap_eV": 0.89, "least_direct_gap_at": "near k = (0, 0.66, 0.42)", "sizes_of_the_largest_moments_within_atomic_spheres_μB": {"Co": 1.09, "O": 0.31}}, "structure": {"cell": {"a": 9.867, "b": 5.674, "c": 9.428, "beta": 90.08}, "sites": [["Mg", "2a", 0, 0, 0], ["Zn", "2a", 0.3302, 0, 0.0085], ["Zn", "2a", 0.3362, 0, 0.3897], ["Zn", "2a", 0.6631, 0, 0.4944], ["Zn", "2a", 0.6645, 0, 0.9016], ["Co", "2a", 0.1632, 0, 0.7072], ["Co", "2a", 0.8323, 0, 0.2251], ["Co", "4b", 0.0835, 0.2505, 0.2247], ["Co", "4b", 0.4143, 0.2514, 0.707], ["O", "2a", 0.1582, 0, 0.1108], ["O", "2a", 0.3303, 0, 0.6053], ["O", "2a", 0.4794, 0, 0.8256], ["O", "2a", 0.5197, 0, 0.3394], ["O", "2a", 0.6648, 0, 0.1123], ["O", "2a", 0.8399, 0, 0.611], ["O", "2a", 0.9972, 0, 0.8051], ["O", "2a", 0.9996, 0, 0.3245], ["O", "4b", 0.076, 0.2364, 0.6124], ["O", "4b", 0.2429, 0.2774, 0.3349], ["O", "4b", 0.2566, 0.2242, 0.8234], ["O", "4b", 0.4176, 0.2645, 0.115]], "relaxed_in": "r²SCAN+U (U = 2.3 eV on Co)", "starting_structure": "a calculated one from the Alexandria database"}, "ground_state": {"method": "r²SCAN+U", "program": "dft", "energy_above_hull_meV_per_atom": 141, "band_gap_eV": 0.12, "magnetic_order": "ferromagnetic", "kind_of_order_is_decided_in_this_method": false}, "notes_on_the_results": {"notes": ["The valence top is in the majority spin, and the conduction bottom in the other.", "The remaining notes are on the crystal's structure and ground state.", "The crystal's structure is within 0.1 Å of space group P3m1.", "The crystal's relaxation began in space group P3m1 with 27 atoms in the primitive cell, and didn't keep that symmetry.", "The magnetic order is undecided, since the lowest states are too close to rank with confidence."]}, "run_times": {"this_property": ["HSE06 single point with band energies, 3 runs (27 atoms, 30 k-points, spin-polarised): from 2.8 min (bands at 10 k-points) to 5.0 min (bands at 14 k-points) on 16 vCPUs (AMD EPYC), summing to 13 min.", "PBEsol+U single point, 7 runs (27 atoms, 16 k-points, spin-polarised): 23 to 65 s each on 4 vCPUs (AMD EPYC), summing to 4.7 min.", "PBEsol+U search for the lowest filling of the orbitals (27 atoms, 16 k-points, spin-polarised, light settings): 9.4 min on 4 vCPUs (AMD EPYC).", "Together these used 4.3 vCPU-hours."]}}